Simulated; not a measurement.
{"formula": "Y2W2O9", "space_group": "Pbcn", "property": "Bader charges", "method": {"name": "r²SCAN, with Bader's analysis of the density", "program": "our DFT code", "known_error": "In our tests on over 100 crystals, our DFT code's and VASP's mean charges of an element differed by 0.01 e in the median, and by about 0.3 e at most, in perchlorates, where our DFT code's match a calculation with all the electrons."}, "notes": ["Sites are numbered by element in the order of the structure's list, and are given only where an element's atoms differ by 0.05 e or more.", "A Bader charge is not an oxidation state: in a salt it's usually smaller, and in an alloy it also counts how the atoms share the space.", "Our own script averages the atoms' charges, and gives any maximum of the density on a bond between two like atoms of a non-metal or metalloid to those atoms.", "The values leave out spin–orbit coupling.", "The remaining notes are on the crystal's structure and ground state.", "The gap in r²SCAN is typically 20 to 30% too narrow, by our tests."], "structure": {"cell": {"a": 22.969, "b": 5.318, "c": 5.535}, "sites": [["Y", "8d", 0.2017, 0.2244, 0.0472], ["W", "8d", 0.0756, 0.2546, 0.6378], ["O", "4c", 0, 0.6515, 0.25], ["O", "8d", 0.0552, 0.066, 0.3934], ["O", "8d", 0.1, 0.461, -0.0116], ["O", "8d", 0.1463, 0.1148, 0.6986], ["O", "8d", 0.2402, 0.4967, 0.3036]], "relaxed_in": "r²SCAN", "starting_structure": "a calculated one from the Materials Project"}, "values": {"mean_charges_e": {"Y": 2.25, "W": 3.1, "O": -1.19}, "charges_of_unlike_sites_e": {"O1": -1.13, "O2": -1.01, "O3": -1.16, "O4": -1.2, "O5": -1.41}, "mean_basin_volumes_Å3": {"Y": 12.7, "W": 9.3, "O": 13.9}}, "ground_state": {"method": "r²SCAN", "program": "our DFT code", "energy_above_hull_meV_per_atom": 63, "magnetic_order": "none"}, "notes_on_the_results": {"notes": ["The remaining notes are on the crystal's structure and ground state.", "Another structure of this formula, one from the Materials Project in space group P-1, lies 20 meV per atom below the crystal."]}, "run_times": {"this_property": ["Our DFT code, r²SCAN single point with Bader charges (52 atoms, 64 k-points): 24 s on 16 vCPUs (AMD EPYC)."]}}